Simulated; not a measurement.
{"formula": "MgZrAl", "space_group": "P-62m", "property": "electric field gradients and quadrupole couplings", "method": {"name": "r²SCAN", "program": "dft", "known_error": "In our tests on 74 crystals, 83 quadrupole couplings of various elements lay typically 10% from the measured ones, and within 25% four times in five, though small ones can be far off."}, "notes": ["The gradients are for atoms at rest. Vzz is the tensor's principal value of largest size. A coupling is the size of eQVzz/h, for the isotope's tabulated quadrupole moment Q (Stone, IAEA, INDC(NDS)-0833, 2021). A site's number counts its element's sites in the structure's order."], "caution": "Some of these results are doubtful; see the notes after them.", "values": {"sites": {"Mg": {"Vzz_1e21_V_per_m2": 0.48, "asymmetry": 0.77, "isotope": "25Mg", "quadrupole_coupling_size_MHz": 2.31, "highest_NQR_line_MHz": 0.634}, "Zr": {"Vzz_1e21_V_per_m2": -11.9, "asymmetry": 0.05, "isotope": "91Zr", "quadrupole_coupling_size_MHz": 50.8, "highest_NQR_line_MHz": 15.2}, "Al1": {"Vzz_1e21_V_per_m2": 3.47, "asymmetry": 0.0, "Vzz_axis": "along c", "isotope": "27Al", "quadrupole_coupling_size_MHz": 12.3, "highest_NQR_line_MHz": 3.69}, "Al2": {"Vzz_1e21_V_per_m2": 1.91, "asymmetry": 0.0, "Vzz_axis": "along c", "isotope": "27Al", "quadrupole_coupling_size_MHz": 6.77, "highest_NQR_line_MHz": 2.03}}}, "structure": {"cell": {"a": 7.896, "c": 3.313}, "sites": [["Mg", "3f", 0.286, 0, 0], ["Zr", "3g", 0.6196, 0, 0.5], ["Al", "1b", 0, 0, 0.5], ["Al", "2c", "1/3", "2/3", 0]], "relaxed_in": "r²SCAN", "starting_structure": "a calculated one from the Alexandria database"}, "ground_state": {"method": "r²SCAN", "program": "dft", "energy_above_hull_meV_per_atom": 113, "magnetic_order": "none"}, "notes_on_the_results": {"notes": ["By Löwdin's projections, Al1's p orbital along the axis of Vzz holds 0.80 electrons, and the two across it 1.09 each on average; Al2's p orbital along the axis of Vzz holds 0.80 electrons, and the two across it 1.01 each on average. These counts move charge from anions to cations, so they compare only between sites with like neighbours, and to about 0.03 electron. In our tests such counts followed large changes of a gradient, but not always those of about 10%.", "At Mg and Zr, a coarser mesh of k-points may change the gradient by up to a quarter, or by 0.04 × 10²¹ V/m² where it is small."]}, "run_times": {"this_property": ["r²SCAN single point with electric field gradients (9 atoms, 3,025 k-points): 22 s on 16 vCPUs (Intel Xeon).", "r²SCAN single point with electric field gradients (9 atoms, 1,216 k-points): 21 s on 4 vCPUs (Intel Xeon).", "r²SCAN single point (9 atoms, 735 k-points): 14 s on 4 vCPUs (AMD EPYC).", "Together these used 8.2 vCPU-minutes."]}}